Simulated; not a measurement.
{"formula": "BP", "space_group": "F-43m", "property": "the optical frequencies, with the atoms that move in each", "method": {"name": "lattice dynamics at Γ, starting from the crystal as relaxed in r²SCANh", "program": "our DFT code", "run_in": "r²SCANh", "as_run": ["Our DFT code calculated the vibrations at Γ by perturbation theory in r²SCANh, for the relaxed crystal."], "in_general": "The harmonic frequencies at the zone centre of the primitive cell are calculated in the ground state's own method and magnetic order, for a metal or an insulator. They leave out the longitudinal shift, anharmonicity and the rest of the zone, so they can't show that a crystal is stable. Against 15 or more crystals' measurements, r²SCAN's and HSE06's highest frequency was typically 2 or 3% off, more if soft. Our DFT code gives the force constants, or VASP the forces on displaced atoms, from which our own scripts take them. The scripts impose the crystal's symmetry and the acoustic sum rule, and find the modes."}, "notes": ["Our DFT code calculated the vibrations at Γ by perturbation theory in r²SCANh, for the relaxed crystal."], "structure": {"cell": {"a": 4.53}, "sites": [["B", "4a", 0, 0, 0], ["P", "4c", 0.25, 0.25, 0.25]], "relaxed_in": "r²SCANh", "starting_structure": "a measured one from the Crystallography Open Database"}, "values": {"lowest_optical_vibration_at_Γ_in_cm⁻¹": 833, "highest_vibration_at_Γ_without_the_longitudinal_shift_in_cm⁻¹": 833}, "notes_on_the_results": {"notes": ["Optical vibrations at Γ in cm⁻¹: 833 (×3). Its kinetic energy is 74% B and 26% P. In a polar crystal these are the transverse frequencies.", "Each element's frequency in cm⁻¹, if one of its atoms moved in every primitive cell, all in step, with the other atoms held, as a root mean square over sites and directions: B 717 and P 424. That leaves out the forces between an atom and its own copies, the nearest 3.2 Å away, so an atom that moved alone could be far faster. The root mean square of all the frequencies at Γ, with the three acoustic ones as zero, is 589 cm⁻¹."]}, "run_times": {"this_calculation": ["Our DFT code, r²SCANh DFPT Γ-point phonons with their ground state (2 atoms, 7×7×7 k-mesh): 10 s on 16 vCPUs (Intel Xeon)."]}}